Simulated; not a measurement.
{"formula": "Y2(CN2)3", "space_group": "R-3c", "property": "point defect", "of": {"defect": "S on N's site"}, "method": {"name": "HSE06 supercell at one k-point, with the atoms held where r²SCAN left them after a search in PBEsol, and corrected for its size", "program": "VASP 6.6.1, with our DFT code for the band gap and the permittivities, and pydefect 0.10.1 for the correction"}, "notes": ["Charges from +1 to −3 were calculated, in a supercell of 66 atoms whose images lie 10.6 Å apart. There, at one mean-value k-point, away from Γ, VASP relaxed 17 defect structures with PBEsol, and then, with r²SCAN, the best at each charge that the defect held. A relaxation stops, often at its first step in the second functional, once it is predicted to gain under 4 meV more in the first or 8 meV in the second, and that gain is counted. One that runs out of steps may have up to 50 meV left. The size correction (after Kumagai and Oba) uses a static permittivity of 6.0 to 12.7 by axis.", "The remaining notes are on the crystal's structure and ground state.", "The gap in r²SCAN is typically 20 to 30% too narrow, by our tests."], "caution": "Some of these results are doubtful; see the notes after them.", "values": {"host_band_gap_eV": 5.22, "stable_charges": [1, -1, -2], "transition_levels": [{"charges": "+1/-1", "above_valence_band_eV": 3.2, "below_conduction_band_eV": 2.03}, {"charges": "-1/-2", "above_valence_band_eV": 5.03, "below_conduction_band_eV": 0.19}]}, "structure": {"cell": {"a": 6.451, "c": 29.738}, "sites": [["Y", "12c", 0, 0, 0.1635], ["C", "18e", 0.2926, 0, 0.25], ["N", "36f", 0.0065, 0.4143, 0.9553]], "relaxed_in": "r²SCAN", "starting_structure": "a calculated one from the Materials Project"}, "ground_state": {"method": "r²SCAN", "program": "our DFT code", "energy_above_hull_meV_per_atom": 7, "magnetic_order": "none"}, "notes_on_the_results": {"notes": ["VASP then ran HSE06 on five of the defect's structures and on the perfect cell, with the atoms held. Those are the states that were stable in r²SCAN or might become so, and the hybrid hasn't tested any other charge. The valence-band top is the perfect cell's highest level, moved by r²SCAN's step from its k-point to the true top, and the gap of 5.2 eV is HSE06's by our DFT code.", "As the Fermi level rises through the gap, the defect's charge goes from +1 to −1, then −2. (+1/−1) lies 3.20 eV above the valence-band top and 2.03 eV below the conduction-band bottom. It takes more than one electron at once (negative U), and there the charge 0 lies 0.23 eV higher. (−1/−2) lies 5.03 eV above the valence-band top and 0.19 eV below the conduction-band bottom.", "Counting from the valence-band top, the study from r²SCAN's energies, in the same gap, has (+1/−1) at 3.06 eV; (−1/−2) at 4.76 eV.", "At a charge of +1, it has 1 C at 1.61 Å, where N had 1 C at 1.22 Å, and lies 1.4 Å off the site. At a charge of −1, it has 2 Y at 2.60 to 2.65 Å and 1 C at 2.86 Å, where N had 1 C at 1.22 Å and 2 Y at 2.34 to 2.39 Å, and lies 1.5 Å off the site, and one C atom has moved 1.1 Å off its site. At a charge of −2, with one unpaired electron and 78% of the atoms' spin on two Y, one C and one N, it has 3 Y at 2.66 to 2.97 Å, 1 C at 2.90 Å and 1 N at 3.02 Å, where N had 1 C at 1.22 Å and 2 Y at 2.34 to 2.39 Å, and lies 2.1 Å off the site.", "That near the conduction-band bottom, and at so high a charge, (−1/−2) may not lie in the gap at all, given the error of the correction for the cell's size.", "At a charge of −2 it has moved so far that it is really an interstitial beside a vacancy. Only the nearest neighbours are listed, so longer bonds may be left out.", "HSE06 often makes so wide a gap too narrow, by a few tenths of an eV or, in the widest, by over 2 eV, so levels may lie further from one edge or both than is given, and one just inside the true gap may be missed.", "The remaining notes are on the crystal's structure and ground state.", "The crystal lies 7 meV per atom above another structure of this formula, one built by analogy with a form of Tm₂C₃N₆, in space group C2/m."], "on_the_method": {"known_error": "Twenty donors' levels were 0.13 eV from measured ones on average, but the eight deeper than 0.1 eV were 0.3 off and the worst 1.2."}}, "run_times": {"this_property": ["Our DFT code, r²SCAN single point (22 atoms, 36 k-points): 7 s on 4 vCPUs (AMD EPYC).", "Our DFT code, HSE06 single point with band energies (22 atoms, 25 k-points, bands at 4 k-points): 77 s on 16 vCPUs (AMD EPYC).", "Our DFT code, r²SCAN single point with band energies (22 atoms, 64 k-points, bands at 4 k-points): 10 s on 4 vCPUs (AMD EPYC).", "Our DFT code, r²SCAN DFPT Γ-point phonons, permittivity and Born charges with their ground state (22 atoms, 36 k-points, further k-points of its own for the field's response): 47 s on 16 vCPUs (Intel Xeon).", "pydefect, finite-size charge corrections, 26 runs: 2 to 3 s each on 4 vCPUs, summing to 57 s.", "Its runs, timed or not, include those on the perfect crystal, and the semilocal search for the defect's structures."]}}